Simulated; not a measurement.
{"formula": "SrCu2As2", "space_group": "P4/nmm", "property": "optical response and colour of a metal", "method": {"name": "r²SCAN", "program": "dft", "known_error": "In our tests on 21 metals, its reflectance near 633 nm missed the measured one by 4 percentage points in the median, but by 19 to 28 in copper, TiN and AuAl₂, and in an earlier test by 38 in VN."}, "notes": ["The spectrum is that of independent particles, without local fields or spin–orbit coupling. The free electrons' damping isn't calculated, but taken as 0.1 eV. The transitions between bands are smeared by 0.1 eV, and their lifetimes, which would smooth peaks and dips, are left out.", "A reflectance is a flat surface's at normal incidence, and the colour is that of its mirror reflection in daylight. They and ε are means over polarisations. The film is free-standing and has that mean ε, and the sunlight is AM1.5G. The sphere is far smaller than the wavelength, and a value for a range is a mean over photon energy. The dip is the lowest clear local minimum from 390 to 750 nm, and its place is only rough.", "r²SCAN puts the filled d bands of Cu too high, so any transitions from them begin too low, in a true metal by some tenths of an eV.", "The lowest plasmon is taken as the first energy at which ε₁ rises through zero with an ε₂ under 2, or under 5 if that zero is sharp. The strongest peak of energy loss can lie far higher. Over 8 eV ε₁ often grazes zero, so the plasmon can be many eV wide, and another zero could have counted. Its energy hasn't been tested against measurement."], "structure": {"origin_choice": 2, "cell": {"a": 4.302, "c": 10.045}, "sites": [["Sr", "2c", 0.25, 0.25, 0.2453], ["Cu", "2a", 0.75, 0.25, 0], ["Cu", "2c", 0.25, 0.25, 0.6252], ["As", "2b", 0.75, 0.25, 0.5], ["As", "2c", 0.25, 0.25, 0.8689]], "relaxed_in": "r²SCAN", "starting_structure": "a calculated one from the Open Quantum Materials Database"}, "values": {"unscreened_plasma_energy_of_free_electrons_eV": 4.59, "least_unscreened_plasma_energy_over_polarisations_eV": 2.46, "polarisation_of_plasmon_and_onset": "across c", "lowest_plasmon_eV": 14.63, "interband_onset_eV": null, "reflectance_percent": {"450 nm": 38, "550 nm": 28, "633 nm": 33, "650 nm": 37}, "permittivity_at_633_nm": {"ε1": 3.1, "ε2": 3.8}, "dip_in_reflectance": {"wavelength_nm": 570, "reflectance_percent": 27}, "interband_ε2": {"0.5 eV": 49, "0.75 eV": 27, "1 eV": 13, "1.25 eV": 6.0, "1.5 eV": 4.3, "2 eV": 3.5, "3 eV": 12, "5 eV": 8.1}, "colour_CIELAB": {"L*": 61, "a*": 5, "b*": -11, "C*": 12}, "sunlight_absorbed_by_an_opaque_piece_percent": 49, "daylight_through_a_10_nm_film_percent": 56, "width_of_hyperbolic_range_eV": 0.39, "absorption_of_a_small_sphere_in_water_um2_per_um3": {"400 to 700 nm": 16, "700 to 1350 nm": 10}, "mean_interband_ε2_from_800_to_2500_nm": 17}, "ground_state": {"method": "r²SCAN", "program": "dft", "energy_above_hull_meV_per_atom": 0, "magnetic_order": "none"}, "notes_on_the_results": {"notes": ["The free electrons' plasma energy is 4.59 eV (5.4 across c and 2.5 along c). The plasmon is given for light polarised across c, where the crystal conducts best. That polarisation's ε₁ first rises through zero at 2.02 eV, but with an ε₂ of 4.4 that is too damped to count as a plasmon. With such a loss a zero counts only if its width is under a fifth of its energy, and this one's width is 0.60 eV. The lowest zero that is sharp, or has little loss, is the plasmon at 14.63 eV. By axis, the lowest plasmons are: none under 8 eV (a zero at 2.02 eV is too damped) across c and 1.18 eV along c.", "Up to 8 eV, the mean ε₂ of the transitions between bands has local peaks of 14 at 3.3 eV and 7.5 at 6.5 eV. For light polarised across c, the ε₂ of the transitions between bands is already over 1 at 0.3 eV, the lowest energy that is looked at, so no onset is given. A clear window, in which it stays under 1 just above the plasmon, is looked for only where the plasmon lies under 5 eV.", "At 633 nm, by axis, ε is −0.99 + 4.5i across c and 11 + 2.5i along c. Depending on the polarisation, it reflects 35% across c and 30% along c, a contrast of 5 points.", "Between 0.5 and 5 eV, a small sphere of it in water absorbs with its most prominent peak at 1.86 eV, where its cross-section for each volume is 28 μm² per μm³ and ε is −2.6 + 4.7i for the polarisation that absorbs most. By 5 eV that cross-section has risen further, to 58. The sphere's plasmon needs ε₁ near −3.5 and a small ε₂.", "From 1.31 eV to 1.70 eV the crystal is hyperbolic: ε₁ is negative for one polarisation and positive for another, and in both larger in size than ε₂. The loss matters least at 1.43 eV, where ε is −13 + 6.9i across c and 4.6 + 2.4i along c. Its lower end is set by the positive ε₁, and just beyond it ε is 2.5 + 2.7i along c. Its upper end is set by the negative ε₁, and just beyond it ε is −5.2 + 5.2i across c."]}, "run_times": {"this_property": ["r²SCAN single point with independent-particle optics (10 atoms, 294 k-points, 147-point k-mesh for the optics, 145 bands, k·p interpolation between the k-points): 70 s on 4 vCPUs (AMD EPYC)."]}}